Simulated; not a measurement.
{"formula": "C12H18BrN4O3Re", "space_group": "P-1", "property": "band gap", "method": {"name": "HSE06, without phonons or spin–orbit coupling, but for the values that name the coupling", "program": "dft", "known_error": "In our tests on crystals of molecules or rare-gas atoms, HSE06's gap was 2 to 4.6 eV narrower than our G₀W₀'s and 3.8 narrower than one measured band gap, though 0.3 above one edge of absorption."}, "notes": ["HSE06's band edges were sought on its k-mesh, at points where the ground state's bands lie at or near their edges, and where its own levels pointed to a narrower gap. So a place that symmetry doesn't fix is usually taken from those bands, and is only rough.", "The change that spin–orbit coupling makes to the gap is from HSE06 made self-consistent with it.", "Coordinates of k are in the reciprocal axes of the conventional cell."], "structure": {"cell": {"a": 8.543, "b": 9.008, "c": 10.378, "alpha": 90.13, "beta": 84.39, "gamma": 75.09}, "sites": [["N", "2i", 0.1101, 0.202, 0.1376], ["N", "2i", 0.3212, 0.954, 0.2942], ["N", "2i", 0.3621, 0.3463, 0.1468], ["N", "2i", 0.3626, 0.0882, 0.3166], ["H", "2i", -0.0124, 0.2528, 0.136], ["H", "2i", 0.0148, 0.014, 0.1032], ["H", "2i", 0.0691, 1.0072, 0.3383], ["H", "2i", 0.1233, 0.3711, 0.0008], ["H", "2i", 0.1572, 0.8357, 0.2487], ["H", "2i", 0.1773, 0.1828, 0.9334], ["H", "2i", 0.2254, 0.9787, 0.0589], ["H", "2i", 0.3234, 0.8073, 0.7251], ["H", "2i", 0.2979, 0.1798, 0.6648], ["H", "2i", 0.3266, 0.456, 0.1137], ["H", "2i", 0.2867, 0.8977, 0.5766], ["H", "2i", 0.3789, 0.6612, 0.1904], ["H", "2i", 0.4245, 0.2807, 0.9483], ["H", "2i", 0.4301, 0.1272, 0.0559], ["H", "2i", 0.4802, 0.3338, 0.1654], ["H", "2i", 0.4561, 0.7391, 0.5843], ["H", "2i", 0.4395, 0.4069, 0.7343], ["H", "2i", 0.3695, 0.6366, 0.3601], ["Re", "2i", 0.1849, 0.3116, 0.3083], ["C", "2i", 0.0369, 0.5049, 0.2808], ["C", "2i", 0.0272, 0.263, 0.432], ["C", "2i", 0.1274, 0.0335, 0.1328], ["C", "2i", 0.1608, 0.955, 0.2595], ["C", "2i", 0.1882, 0.2523, 0.0169], ["C", "2i", 0.2605, 0.4058, 0.4458], ["C", "2i", 0.3631, 0.2439, 0.0345], ["C", "2i", 0.3826, 0.8426, 0.6361], ["C", "2i", 0.4197, 0.1127, 0.6761], ["C", "2i", 0.4392, 0.6714, 0.2771], ["C", "2i", 0.4506, 0.8309, 0.2971], ["C", "2i", 0.4785, 0.9529, 0.6642], ["O", "2i", 0.0682, 0.7692, 0.4933], ["O", "2i", 0.0506, 0.3769, 0.736], ["O", "2i", 0.3026, 0.4649, 0.5304], ["Br", "2i", 0.2498, 0.6591, 0.9552]], "relaxed_in": "r²SCAN+rVV10", "starting_structure": "a measured one from the Crystallography Open Database"}, "values": {"band_gap_eV": 4.84, "gap_type": "indirect, but nearly direct", "valence_top_at": "near k = (−0.04, 0.3, 0.16)", "conduction_bottom_at": "near k = (0.39, 0.22, 0.16)", "least_direct_gap_eV": 4.86, "least_direct_gap_at": "near k = (0.39, 0.22, 0.16)", "band_gap_with_spin_orbit_eV": 4.75, "least_direct_gap_with_spin_orbit_eV": 4.76}, "ground_state": {"method": "r²SCAN+rVV10", "program": "dft", "energy_above_hull_meV_per_atom": 156, "band_gap_eV": 4.02, "band_gap_with_spin_orbit_eV": 3.95, "magnetic_order": "none"}, "notes_on_the_results": {"notes": ["The remaining notes are on the crystal's structure and ground state.", "Its volume ends 5% smaller than in the measured structure from which it began. The calculation leaves out thermal and zero-point expansion."]}, "run_times": {"this_property": ["HSE06 single point with band energies, 2 runs (78 atoms, 8 k-points): 41 s (bands at 2 k-points) and 44 s (bands at 6 k-points) on 32 vCPUs (Intel Xeon).", "HSE06+SOC single point with band energies (78 atoms, 8 k-points, bands at 2 k-points): 4.5 min on 32 vCPUs (Intel Xeon).", "Together these used 3.2 vCPU-hours."]}}